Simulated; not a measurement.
{"formula": "K2NpIr3O12", "space_group": "R-3m", "property": "orbital make-up of the electronic states", "method": {"name": "r²SCAN, with Löwdin's projections of the states", "program": "our DFT code", "known_error": "In our tests on 61 crystals, our DFT code and VASP agreed within 0.05 eV on a centre and 1 point on a share nine times in ten, but another choice of orbitals often changes a share by 10 to 60% of itself, and typically moves a centre by 0.1 eV, or by 0.3 for an early metal's d and 0.7 for a metal's p."}, "notes": ["Our DFT code projects the states on free atoms' orbitals, made orthogonal by Löwdin's method, and our own script averages over energy, so counts and shares are approximate.", "A shell's centre is the mean energy of the middle 80% of its filled states, over all its element's atoms, and its marks are the means around their 10% and 90% points. Its count includes its share of the bonds, so a formally empty shell has one too.", "What a shell has below the lowest energy that is counted, as in the 2s bands of N, O and F, is left out, so its count can be short.", "Energies are from the Fermi level, and states are counted down to −12 eV, or −17 for K 3p. A shell may have gaps between its marks, so its centre is a mean and needn't be a level. Weight in a distant band can pull a mark far out, and the centre too.", "In reality the 5f states of Np are much changed by spin–orbit coupling and by correlation, which are left out, so their figures are only a rough guide.", "Densities of states are of both spins, and are converged to about 5%, except beside narrow peaks and in dips. Those at the Fermi level are averaged over about 0.1 eV, so beside a steep edge they take in its tail.", "The empty d shell of K isn't projected on, though those of Ca, Sr and Ba are. So the other atoms' figures take in part of that weight, and can read up to about a fifth higher than they would beside one of those three.", "The rest of the states lies in shells that aren't named, such as most elements' outer s, or in no orbital, as between the atoms. Most metals' empty p shells aren't projected on, so their neighbours' counts and shares take in part of that weight.", "The d shell of Np is wide enough to take in part of the neighbours' states, so its weight in the filled states and at the Fermi level can be too high.", "These states are calculated without spin–orbit coupling, which would split Ir 5d.", "The remaining notes are on the crystal's structure and ground state.", "A partly filled 5f shell has several states in r²SCAN, and a calculation can end in one that is up to 0.1 eV per atom above the lowest, with another gap and another ranking of the magnetic orders.", "The ground state's moments on neptunium are the spins alone, without the orbital moments that spin–orbit coupling brings. The real moments on neptunium, and their order, may be quite different, or they may vanish.", "r²SCAN puts the filled 5f levels of neptunium too high and the empty ones too low, which can close a gap, and then makes its magnetic order unreliable.", "Without a U, r²SCAN can turn an insulating oxide or halide with moments into a metal.", "r²SCAN can give a metal moments that are too large, or that the real one lacks, and can choose the wrong order."], "caution": "The crystal's structure or ground state is in some doubt; see the notes after the results.", "values": {"filled_shells": {"K 3p": {"electrons_per_atom": 6.0, "centre_eV": -13.16, "lower_mark_eV": -13.2, "upper_mark_eV": -13.1}, "Np 6d": {"electrons_per_atom": 1.6, "centre_eV": -4.33, "lower_mark_eV": -6.8, "upper_mark_eV": -2.4}, "Np 5f": {"electrons_per_atom": 3.6, "centre_eV": -1.94, "lower_mark_eV": -4.5, "upper_mark_eV": -0.4}, "Ir 5d": {"electrons_per_atom": 6.2, "centre_eV": -4.69, "lower_mark_eV": -7.8, "upper_mark_eV": -0.5}, "O 2p": {"electrons_per_atom": 4.7, "centre_eV": -3.72, "lower_mark_eV": -7.0, "upper_mark_eV": -1.2}}, "states_at_the_fermi_level_per_eV_per_atom": 0.23, "mean_states_per_eV_per_atom_in_ranges_from_the_fermi_level": {"−1.5 to 0 eV": 0.49, "−0.3 to 0 eV": 0.41, "0 to 0.3 eV": 0.34, "0 to 1.5 eV": 0.26}, "shares_at_the_fermi_level_percent": {"Ir 5d": 48, "O 2p": 45, "Np 5f": 3, "the rest": 4}, "states_at_the_fermi_level_per_eV_per_atom_of_its_element": {"Np 6d": 0.018, "Np 5f": 0.13, "Ir 5d": 0.66, "O 2p": 0.16}}, "structure": {"cell": {"a": 7.132, "c": 18.448}, "sites": [["K", "6c", 0, 0, 0.3885], ["Np", "3a", 0, 0, 0], ["Ir", "9d", 0.5, 0, 0.5], ["O", "18h", 0.1318, 0.8682, 0.1822], ["O", "18h", 0.1377, 0.8623, 0.9374]], "relaxed_in": "r²SCAN", "starting_structure": "a calculated one from the Alexandria database"}, "ground_state": {"method": "r²SCAN", "program": "our DFT code", "energy_above_hull_meV_per_atom": 51, "magnetic_order": "ferrimagnetic", "kind_of_order_is_decided_in_this_method": false}, "notes_on_the_results": {"notes": ["Within 1.5 eV of the Fermi level the density of states, per eV and atom and averaged over about 0.1 eV, is highest (0.82) at −0.50 eV. It stays above half of that from −1.03 to −0.12 eV. Unaveraged, it is under 0.002, as in a gap or a very light band, from about +1.09 to +1.54 eV.", "The remaining notes are on the crystal's structure and ground state.", "The magnetic order is undecided, since the orders that were compared may have ended in different structures or states.", "In its magnetic order, a distortion strains the crystal by up to 0.3% and shifts atoms by up to 0.04 Å, which is averaged out in the structure that is given.", "The ground state leaves out spin–orbit coupling, which is strong on Ir, and can change or remove the moments, and with them the order and any gap.", "A further run with spin–orbit coupling ended with markedly other moments than the ground state's, which may or may not be the coupling's doing."]}, "run_times": {"this_property": ["Our DFT code, r²SCAN single point with density of states (18 atoms, 6×6×6 k-mesh, 11×11×11 k-mesh for the density of states, spin-polarised): 3.9 min on 16 vCPUs (Intel Xeon)."]}}